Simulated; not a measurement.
{"material": "amorphous Sn₆₁Zn₃₉ oxide", "nominal_atomic_percent": {"O": 61.69, "Sn": 23.37, "Zn": 14.94}, "how_its_cells_were_made": "The learned potential PET-MAD-S 1.6 cooled 6 melts of about 100 atoms (starting temperature 3200 to 3500 K) at 70 to 77 K/ps, with its pressure corrected to DFT's, to 45% of their starting temperature, and then to 300 K in a few ps. VASP, in r²SCAN+rVV10 without spin, then relaxed each glass's atoms and volume at 0 K. Springs kept the hot anions from pairing. So fast a quench leaves more disorder than a real glass has, and the composition may really crystallise or unmix.", "cell": "Number 5 of 6. One cell's values scatter about the glass's.", "atoms_in_the_cell": {"O": 61, "Sn": 23, "Zn": 15}, "structure": {"method": "A learned potential's quench, last relaxed in r²SCAN+rVV10 by our DFT code.", "cubic_cell_side_angstrom": 10.687, "positions_angstrom": {"O": [[10.36, 6.5, 4.38], [7.44, 5.94, 2.67], [3.47, 7.63, 8.72], [0.09, 1.14, 3.36], [9.02, 2.32, 9.57], [4.88, 10.17, 7.58], [1.06, 2.31, 6.66], [5.98, 0.37, 5.13], [4.9, 5.3, 1.83], [7.42, 7.92, 4.61], [8.64, 6.86, 9.44], [7.48, 4.75, 10.6], [5.84, 7.51, 0.38], [9.32, 1.66, 6.93], [6.68, 1.32, 8.27], [4.33, 2.79, 6.27], [6.07, 2.66, 0.34], [2.6, 5.88, 3.19], [2.05, 7.62, 6.2], [4.82, 5.04, 4.49], [2.0, 4.89, 5.52], [6.43, 7.78, 8.13], [6.56, 4.42, 8.21], [7.17, 5.6, 5.84], [7.09, 2.9, 5.63], [10.09, 7.25, 1.49], [0.66, 2.23, 1.05], [5.29, 2.85, 2.8], [10.57, 9.87, 1.15], [6.32, 0.41, 2.22], [10.63, 4.64, 2.11], [3.34, 2.83, 1.01], [3.37, 0.4, 2.34], [1.79, 8.61, 3.69], [4.78, 5.58, 9.86], [9.49, 4.61, 7.37], [2.35, 5.43, 0.15], [4.21, 5.54, 6.93], [8.91, 1.23, 1.39], [5.04, 8.64, 2.85], [8.08, 8.9, 2.03], [7.59, 9.47, 10.33], [8.44, 0.8, 4.38], [7.77, 9.84, 7.15], [10.05, 3.53, 4.48], [7.9, 3.22, 2.78], [0.19, 10.2, 6.03], [2.97, 3.6, 8.72], [0.16, 4.31, 9.77], [2.11, 9.83, 8.23], [0.93, 1.72, 9.26], [2.07, 3.17, 3.49], [1.37, 5.65, 7.84], [2.69, 8.2, 0.79], [3.05, 10.39, 5.62], [0.38, 7.49, 9.77], [4.58, 7.94, 5.5], [5.17, 10.44, 10.56], [9.77, 7.73, 6.87], [9.96, 10.02, 9.34], [9.81, 8.93, 3.86]], "Sn": [[6.64, 6.28, 9.45], [6.66, 4.27, 1.67], [9.4, 8.47, 10.59], [9.24, 10.49, 2.81], [4.8, 1.34, 1.24], [10.29, 6.29, 8.25], [3.47, 8.87, 7.06], [8.84, 7.28, 3.16], [5.7, 4.24, 6.34], [3.15, 5.64, 8.65], [7.13, 2.94, 9.41], [7.53, 1.01, 6.32], [3.33, 6.36, 5.2], [6.19, 9.29, 1.3], [3.98, 6.7, 0.72], [9.82, 2.83, 2.47], [0.47, 8.36, 5.23], [10.38, 2.97, 8.12], [3.71, 4.08, 2.91], [0.84, 4.86, 3.93], [10.24, 0.91, 10.54], [6.39, 9.89, 8.77], [1.88, 3.32, 10.38]], "Zn": [[4.43, 0.93, 6.18], [10.43, 1.51, 5.27], [8.61, 4.28, 5.58], [1.14, 8.44, 1.94], [5.94, 9.22, 4.53], [9.7, 9.76, 7.48], [0.38, 5.78, 0.51], [7.65, 7.61, 6.56], [1.62, 0.5, 7.06], [6.27, 6.36, 4.2], [3.41, 9.64, 3.66], [2.03, 8.62, 9.67], [1.86, 1.45, 2.54], [2.59, 3.47, 6.71], [6.73, 1.74, 3.68]]}}, "density": {"method": "The volume that VASP's r²SCAN+rVV10 gave after the learned potential's quench.", "known_error": "It was 4% from the measured density (root mean square) in 45 oxide glasses and dense films.", "g_per_cm3": 6.38}, "thermal_conductivity": {"method": "Calculated by the harmonic theory of Allen and Feldman, in r²SCAN+rVV10 without spin, by our plane-wave PAW DFT code. That relaxed the cell's atoms again at its volume, to 0.003 eV/Å, and found its force constants by perturbation theory, at 500 eV and Γ. They were interpolated to 4×4×4 wavevectors, with the long-ranged forces of the Born charges. A mode's diffusivity sums its couplings to the others by the heat flux, and we gave that sum's delta function a Gaussian's standard deviation of 1.1 meV, which is four spacings of the lower half of the modes. The modes have Bose–Einstein statistics, and the structure is frozen at every temperature. Anharmonicity, the long free paths of sound waves, any electrons' heat and a film's interfaces are left out.", "known_error": "It usually reads low, and it failed its check on films. For about 55 bulk oxide glasses at room temperature, it gave a median 0.8 of the measured value, and 0.65 to 1.1 for eight in ten. About a quarter of those were measured as diffusivities, which we multiplied by our own heat capacities. For 19 oxide and nitride films the median was 0.8 too, but that range was 0.5 to 1.6, and it predicted the changes between one laboratory's films no better than assuming none. In–Zn and In–Ga–Zn oxides read 0.45 to 0.75, and no oxide of Hf or Zr could be checked. Other temperatures are nearly unchecked, and the cold values can be much lower still, as Si₃N₄'s was at 100 K.", "at_300_k_w_per_m_k": 0.815, "along_x_y_and_z_at_300_k_w_per_m_k": [0.813, 0.828, 0.803], "by_temperature_w_per_m_k": {"100 K": 0.441, "150 K": 0.589, "200 K": 0.693, "250 K": 0.764, "300 K": 0.815, "400 K": 0.875, "500 K": 0.908, "600 K": 0.928}}, "dielectric_response": {"method": "Perturbation theory in r²SCAN+rVV10 by our DFT code, on a shifted 2×2×2 mesh, with the ions' part from the harmonic modes at Γ. One soft mode can dominate that part in a cell.", "known_error": "These weren't themselves checked against measurements. In 356 oxide cells both constants were a median 2% above those of a method in VASP, whose static constant erred by about 25% against measured oxides. That one was 1.6 to 1.8 times too high for five of nine films with much La or Zr, and only 0.4 to 0.6 of the four highest measured constants, those of Nb₂O₅, SrTa₂O₆, LaLuO₃ and a bismuth borate.", "electronic_dielectric_constant": 4.31, "static_dielectric_constant": 14.2, "mean_born_charges_e": {"O": -2.08, "Sn": 4.06, "Zn": 2.21}}, "run_times": ["r²SCAN+rVV10 relaxation, perturbation theory with a field and Allen–Feldman sums in our DFT code (99 atoms): 652 s on 16 vCPUs (AMD EPYC)."]}